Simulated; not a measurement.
{"series": "Guests making the same hops into vacancies of amorphous Ti₄₂Si₈N₅₀, in which only the guest changes", "guest": "B", "host": "amorphous Ti₄₂Si₈N₅₀", "what": "One B atom on a site of Ti, hopping into a vacancy of that site's element beside it. A real glass needn't diffuse by vacancies, which can close up, above all when it's warm.", "method": "Plane-wave PAW DFT in our DFT code, in neutral cells at the host's own lattice, with a Gaussian smearing of 0.1 eV and no vibrational terms. r²SCAN relaxed the atoms to about 0.025 eV/Å, and ran climbing-image elastic bands to 0.06, at the one k-point (¼, ¼, ¼) and without the program's default test that a top has only one unstable direction. Its energies are single points with a search for lower electronic states, on a shifted 2×2×2 mesh, with a smooth cutoff centred on 510 eV, and are extrapolated to no smearing. PBEsol and RPBE have the same structures, scaled to the host's volume in that functional, with no relaxation or search of their own, so a very low barrier can come out negative. They start from r²SCAN's state, or for a foreign guest from V to Ni afresh, with a moment on it.", "search": "The learned potential PET-MAD-S 1.6 tried 24 random vacancies, each with up to three of its nearest like atoms. 20 stayed open at both ends of a hop with a barrier, and each took its easiest such hop. r²SCAN ran 12 of them for the host's own atom, and these are among those that it confirmed. So they aren't a fair sample of all its sites, and probably favour that atom over a guest. A guest starts from that atom's band. The potential also relaxed three bowed paths for it, and r²SCAN ran the lowest that went another way, if that was about as low. Other neighbours' hops, and the vacancy's way back round the guest, weren't tried.", "definitions": "The substitution energy is that of exchanging a host atom for the guest, with both elements as reservoirs. It and the binding count from any lower state to which the host relaxed once its atom was put back (host_settled_by_eV). A vacancy's formation energy is against its own element too. The binding is positive where the guest makes the vacancy cheaper to form. The barrier is the path's top over its start. The activation over the host's own atom is the guest's barrier, less that atom's on the same hop and less the binding. An element's reference is its crystal, relaxed in each functional: α-rhombohedral B; hexagonal close-packed Ti. A rate is (kT/h) exp(−barrier/kT), with that prefactor assumed, for a guest that is already at the start. It ignores the hop back, and so is no rate of diffusion. Neighbours lie within 0.45 Å of the sum of the two covalent radii. Charges and volumes are Bader's, and are null where the program warned of unstable basins at or beside the guest, and for Be, whose charges proved erratic. Moments are Hirshfeld's, and in a host that is otherwise no magnet a small one on the cell alone may be an artefact. atoms_near lists those within 3.6 Å of the guest, by their x, y and z from it in Å. band is at the one k-point, and gives each image's distance of the guest from its start in Å, and its energy in eV. Of the other bands, an unfinished one was usually stopped as too high, so its top is no saddle, and one to no well ends under 0.05 eV below its top. band's_warnings are the program's own codes. estimated_change_at_a_relaxed_volume_eV comes from the pressures and the bulk modulus, and isn't included in any value.", "lab_check": "This sort of host hasn't been checked. In metallic glasses, changes between guests in the main method's mean activation over the host's own atom missed those in measured activation energies of diffusion by 105% of their size.", "known_errors": "Sites differ, and one guest's barriers in one host scatter by a median 60% of their mean. A missed path leaves a barrier too high. Twice as many bowed paths from another seed moved 48 barriers by a mean of 0.000 eV (0.0% of their mean size). Going from the one k-point to the mesh moved 1309 barriers of voids and vacancies by a mean of 0.05 eV (5% of their mean size), and a 3×3×3 mesh then moved 16 voids' barriers by a mean of 0.02 eV (1% of their mean size). VASP's r²SCAN, on the same structures, differed from 23 barriers by a mean of 0.005 eV (0.5% of their mean size). The test of a top's order left 13 voids' barriers unchanged, 12 of them in metallic glasses. Three more, in trial cells of nitrides, gave no comparison, as the repeat found a lower start. No larger cell was tried.", "the_host": {"cells": "3 periodic cells with no surface, chosen from four or five for a low energy and no strong Bragg peak, though so small a cell can be partly ordered or demixed. Learned potentials quenched them from the melt (NEP89, under 1 GPa, at about 100 and 400 K/ps; PET-MAD-S 1.6 at about 200 K/ps), with springs to keep hot anions from pairing. The learned PET-MAD-S 1.6 annealed each briefly and kept whichever of 560 or more local disturbances, swaps of unlike atoms among them, lowered it, and r²SCAN relaxed it to about zero stress. Such a glass can still settle further, and a deposited film can be more porous, less pure or crystalline.", "atoms_in_a_cell": {"N": 60, "Si": 10, "Ti": 50}, "in_r²SCAN_without_spin": {"density_g_cm3": 4.37, "one_cell's_rough_bulk_modulus_GPa": 180, "states_at_the_Fermi_level_per_eV_and_atom": 0.34, "mean_Bader_charges_e": {"N": -1.82, "Si": 1.97, "Ti": 1.79}}}, "over_the_hops": {"on_Ti_sites": {"substitution_energy_eV": {"count": 4, "mean": {"r²SCAN": 2.76, "PBEsol": 2.76, "RPBE": 2.44}, "r²SCAN's_range": [0.9, 4.12], "r²SCAN's_standard_error": 0.67, "methods'_agreement_beyond_0.05_eV": {"on_each_member's_sign": {"agree": 4, "disagree": 0}, "on_each_pair's_order": {"agree": 6, "disagree": 0}}}, "activation_over_the_host's_own_atom_eV": {"count": 2, "mean": {"r²SCAN": -0.67, "PBEsol": -0.76, "RPBE": -0.66}, "r²SCAN's_range": [-0.73, -0.61], "r²SCAN's_standard_error": 0.06, "methods'_agreement_beyond_0.05_eV": {"on_each_member's_sign": {"agree": 2, "disagree": 0}, "on_each_pair's_order": {"agree": 0, "disagree": 1}}}}}, "hops": [{"hop": 1, "cell": 1, "between_sites_of": "Ti", "no_binding": "The pair falls from its start with hardly any barrier, so that is no resting place.", "substitution_energy_eV": {"r²SCAN": 3.06, "PBEsol": 2.99, "RPBE": 2.79}, "barrier_of_the_host's_own_atom_eV": {"r²SCAN": 1.4, "PBEsol": 1.41, "RPBE": 1.25}, "vacancy's_formation_energy_with_no_guest_eV": {"r²SCAN": 3.11, "PBEsol": 3.57, "RPBE": 2.77}, "in_r²SCAN": {"with_no_vacancy": {"distance_from_the_site_Å": 0.4, "neighbours": {"N": {"count": 4, "shortest_Å": 1.54, "mean_Å": 1.64}, "Ti": {"count": 3, "shortest_Å": 2.46, "mean_Å": 2.73}}, "charge_e": 2.18, "volume_Å³": 1.9, "moment_μB": 0.0}, "at_the_start": {"neighbours": {"N": {"count": 3, "shortest_Å": 1.5, "mean_Å": 1.52}, "Ti": {"count": 3, "shortest_Å": 2.53, "mean_Å": 2.64}}, "charge_e": 2.06, "volume_Å³": 2.6, "moment_μB": 0.0, "cell's_moment_μB": 0.7, "atoms_near": "N -0.99 -0.53 1.00; N 1.49 -0.13 0.28; N -0.59 0.68 -1.24; Ti -1.10 -2.28 -0.11; Ti 1.50 -1.93 -0.79; Ti -2.77 0.11 0.47; Ti -0.15 -0.63 -2.83; N 0.43 2.35 1.68; Ti 2.50 0.92 -1.24; N 1.77 -0.55 -2.35; Ti -0.90 0.64 2.92; Ti -0.04 2.42 -2.08; N 1.63 2.65 -1.00; N -0.62 -2.47 -2.08; N -2.92 -1.15 -1.03; Ti 3.09 0.12 1.37; Si 1.52 3.17 0.64; Ti -2.67 0.77 -2.28"}, "at_the_top": {"neighbours": {"N": {"count": 2, "shortest_Å": 1.43, "mean_Å": 1.43}, "Ti": {"count": 3, "shortest_Å": 2.36, "mean_Å": 2.43}}, "charge_e": 1.61, "volume_Å³": 4.7, "moment_μB": 0.0, "cell's_moment_μB": 0.5, "atoms_near": "N 1.26 0.51 -0.46; N -1.41 0.21 -0.20; N -0.48 -0.40 2.06; Ti 1.32 -1.31 -1.45; Ti -1.37 -1.56 -1.29; Ti -1.31 1.43 1.59; N -0.03 2.99 0.61; Ti -2.45 -1.03 1.50; N 2.15 0.58 2.19; Ti 2.97 1.05 0.42; N 0.31 -3.03 -1.04; N 1.27 -0.18 -3.06; Ti -3.12 0.87 -0.81; Ti 2.02 1.49 -2.22; Ti 0.01 -2.29 2.50; Si 1.34 -3.17 0.51; N -2.31 -2.70 0.11"}, "moving_most_across_the_top": "the guest", "at_the_end": {"neighbours": {"N": {"count": 3, "shortest_Å": 1.49, "mean_Å": 1.5}, "Ti": {"count": 3, "shortest_Å": 2.36, "mean_Å": 2.48}}, "charge_e": 1.98, "volume_Å³": 2.9, "moment_μB": 0.0}, "jump_Å": 1.69, "neighbours_left_behind": 2, "other_atoms_that_moved_over_1_Å": [], "band": [[0.0, 0.0], [0.7, -0.01], [1.0, -0.19], [1.0, -0.07], [1.5, 0.43], [1.7, 0.07], [1.7, -0.03]], "band's_warnings": ["neb_end_point"], "other_bands'_tops_eV": ["0.43"], "moved_with_spin": false, "rise_in_the_cell's_pressure_from_start_to_top_GPa": 0.89, "estimated_change_at_a_relaxed_volume_eV": {"barrier": 0.04}}}, {"hop": 2, "cell": 1, "between_sites_of": "Ti", "doubts": ["Some of these results are doubtful; see the notes after them."], "substitution_energy_eV": {"r²SCAN": 0.9, "PBEsol": 0.97, "RPBE": 0.83}, "activation_over_the_host's_own_atom_eV": {"r²SCAN": -0.61, "PBEsol": -0.86, "RPBE": -0.69}, "barrier_of_the_host's_own_atom_eV": {"r²SCAN": 1.17, "PBEsol": 1.16, "RPBE": 1.02}, "in_r²SCAN": {"with_no_vacancy": {"distance_from_the_site_Å": 0.6, "neighbours": {"N": {"count": 3, "shortest_Å": 1.46, "mean_Å": 1.48}, "Ti": {"count": 4, "shortest_Å": 2.38, "mean_Å": 2.63}}, "charge_e": 2.24, "volume_Å³": 1.7, "moment_μB": 0.0}, "at_the_start": {"neighbours": {"N": {"count": 3, "shortest_Å": 1.44, "mean_Å": 1.47}, "Ti": {"count": 3, "shortest_Å": 2.37, "mean_Å": 2.62}}, "charge_e": 2.25, "volume_Å³": 1.8, "moment_μB": 0.0}, "at_the_top": {"neighbours": {"N": {"count": 2, "shortest_Å": 1.38, "mean_Å": 1.38}, "Ti": {"count": 2, "shortest_Å": 2.46, "mean_Å": 2.62}}, "charge_e": 2.13, "volume_Å³": 2.7, "moment_μB": 0.0, "atoms_near": "N -0.30 1.02 -0.87; N -0.21 -1.33 0.32; N 1.48 0.74 1.25; Ti 1.20 -1.09 1.85; N -1.72 1.39 1.62; Ti -1.92 -1.91 -0.62; Si 2.66 1.16 0.02; Ti -1.33 2.60 0.01; Ti -2.04 0.60 -2.10; N -1.27 -1.29 -2.44; Ti 0.47 1.77 -2.56; N -0.30 -1.23 3.04; Ti 0.52 -3.51 0.07; Ti -1.87 -0.05 3.02; N 1.77 -0.03 -3.08; N 0.33 3.40 1.13"}, "moving_most_across_the_top": "N, 2.1 Å from the guest", "at_the_end": {"neighbours": {"N": {"count": 2, "shortest_Å": 1.42, "mean_Å": 1.42}, "Si": {"count": 1, "shortest_Å": 2.13, "mean_Å": 2.13}, "Ti": {"count": 2, "shortest_Å": 2.36, "mean_Å": 2.58}}, "charge_e": 1.27, "volume_Å³": 5.8, "moment_μB": 0.0, "cell's_moment_μB": 0.6}, "jump_Å": 1.24, "neighbours_left_behind": 4, "other_atoms_that_moved_over_1_Å": ["N 1.3"], "band": [[0.0, 0.0], [0.4, 0.15], [0.4, -0.06], [0.9, 0.2], [1.0, 0.51], [1.3, -0.22], [1.3, -0.38], [1.2, -0.52], [1.2, -0.77], [1.2, -0.72]], "band's_warnings": ["neb_end_point"], "moved_with_spin": false, "rise_in_the_cell's_pressure_from_start_to_top_GPa": 0.25, "estimated_change_at_a_relaxed_volume_eV": {"barrier": 0.01}}, "notes_on_the_results": {"doubts": ["At the end, the guest lies over 1 Å from its place in the hop of the host's own atom."]}}, {"hop": 3, "cell": 2, "between_sites_of": "Ti", "substitution_energy_eV": {"r²SCAN": 2.96, "PBEsol": 2.91, "RPBE": 2.54}, "activation_over_the_host's_own_atom_eV": {"r²SCAN": -0.73, "PBEsol": -0.67, "RPBE": -0.64}, "barrier_of_the_host's_own_atom_eV": {"r²SCAN": 0.87, "PBEsol": 0.89, "RPBE": 0.82}, "vacancy's_formation_energy_with_no_guest_eV": {"r²SCAN": 3.94, "PBEsol": 4.28, "RPBE": 3.41}, "in_r²SCAN": {"with_no_vacancy": {"distance_from_the_site_Å": 0.9, "neighbours": {"N": {"count": 3, "shortest_Å": 1.48, "mean_Å": 1.49}, "Ti": {"count": 3, "shortest_Å": 2.42, "mean_Å": 2.59}}, "charge_e": 2.22, "volume_Å³": 2.1, "moment_μB": 0.0}, "at_the_start": {"neighbours": {"N": {"count": 3, "shortest_Å": 1.46, "mean_Å": 1.49}, "Ti": {"count": 3, "shortest_Å": 2.57, "mean_Å": 2.74}}, "charge_e": 2.25, "volume_Å³": 2.1, "moment_μB": 0.0, "cell's_moment_μB": 0.9}, "at_the_top": {"neighbours": {"N": {"count": 2, "shortest_Å": 1.35, "mean_Å": 1.39}, "Ti": {"count": 1, "shortest_Å": 2.81, "mean_Å": 2.81}}, "charge_e": 2.17, "volume_Å³": 2.8, "moment_μB": 0.0, "cell's_moment_μB": 0.7, "atoms_near": "N 0.39 1.00 0.83; N -0.72 -1.22 -0.07; N 0.48 0.24 -2.14; Si -1.77 -1.64 1.40; N -2.20 1.07 -1.37; Ti -2.52 -0.71 -1.03; Ti 2.09 1.91 0.81; N 2.33 -1.69 1.01; Ti 0.12 -2.07 -2.30; N 2.94 1.01 -0.72; Ti -0.90 1.97 2.36; N 2.01 -1.95 -1.59; Ti -1.12 0.65 -3.05; Ti 2.32 -0.09 -2.49; N -3.23 -0.93 0.87; N -1.48 -1.13 3.01; N -1.76 -1.22 -2.87"}, "moving_most_across_the_top": "the guest", "at_the_end": {"neighbours": {"N": {"count": 3, "shortest_Å": 1.45, "mean_Å": 1.49}}, "charge_e": 2.27, "volume_Å³": 2.0, "moment_μB": 0.0}, "jump_Å": 2.56, "neighbours_left_behind": 5, "other_atoms_that_moved_over_1_Å": ["N 1.5"], "band": [[0.0, 0.0], [0.3, 0.05], [0.8, 0.59], [1.1, 0.1], [1.4, 0.69], [1.8, 0.29], [1.8, 0.2], [2.4, -0.57], [2.6, -0.9]], "other_bands'_tops_eV": ["0.83"], "moved_with_spin": false, "rise_in_the_cell's_pressure_from_start_to_top_GPa": 0.56, "estimated_change_at_a_relaxed_volume_eV": {"barrier": 0.02}}}, {"hop": 4, "cell": 3, "between_sites_of": "Ti", "no_barrier": "The guest hardly rests at its start, as its path rises by under 0.05 eV, on the band or in the single points.", "left_the_site": "With no vacancy beside it, the guest slid 1.1 Å off the site.", "no_binding": "The pair falls from its start with hardly any barrier, so that is no resting place.", "doubts": ["Some of these results are doubtful; see the notes after them."], "substitution_energy_eV": {"r²SCAN": 4.12, "PBEsol": 4.17, "RPBE": 3.61}, "barrier_of_the_host's_own_atom_eV": {"r²SCAN": 0.74, "PBEsol": 0.69, "RPBE": 0.67}, "vacancy's_formation_energy_with_no_guest_eV": {"r²SCAN": 3.92, "PBEsol": 4.15, "RPBE": 3.42}, "in_r²SCAN": {"with_no_vacancy": {"distance_from_the_site_Å": 1.1, "neighbours": {"N": {"count": 2, "shortest_Å": 1.47, "mean_Å": 1.47}, "Ti": {"count": 2, "shortest_Å": 2.21, "mean_Å": 2.29}}, "charge_e": 1.31, "volume_Å³": 6.5, "moment_μB": 0.0}, "at_the_start": {"neighbours": {"N": {"count": 2, "shortest_Å": 1.35, "mean_Å": 1.36}, "Ti": {"count": 2, "shortest_Å": 2.44, "mean_Å": 2.62}}, "charge_e": 2.05, "volume_Å³": 4.0, "moment_μB": 0.0, "atoms_near": "N -0.56 -1.08 0.57; N 1.22 0.44 -0.48; Ti 1.78 -1.42 0.87; Si -0.52 -2.62 -0.22; Ti 1.62 -1.01 -2.05; N 1.16 -2.59 -0.72; N 0.56 2.46 1.49; N -2.94 -0.07 -0.67; Ti 2.29 1.78 0.94; Si -1.50 2.58 -0.90; Ti 1.66 1.83 -2.07; Si -0.59 0.82 -3.10; Ti -2.34 -1.14 -2.24; N 3.25 0.10 1.45"}}, "notes_on_the_results": {"doubts": ["For the host's own atom: The motion across the top is chiefly that of other atoms, so the barrier of the hopping atom's own step may differ."]}}], "run_times": ["r²SCAN relaxations and elastic bands in our DFT code, for a hop into a vacancy, 4 runs (119 atoms): 31 to 42 s each on one H200.", "searches for lower electronic states, and single points in r²SCAN, PBEsol and RPBE, in our DFT code, 6 runs (119 to 120 atoms): 40 to 140 s each on one H200.", "a search for paths on the learned potential PET-MAD-S 1.6, 4 runs (119 atoms): 66 to 999 s each on 4 vCPUs (AMD EPYC).", "r²SCAN relaxations and elastic bands in our DFT code, for a hop into a vacancy, 4 runs (119 atoms): 40 to 148 s each on one H100.", "searches for lower electronic states, and single points in r²SCAN, PBEsol and RPBE, in our DFT code, 9 runs (119 to 120 atoms): 39 to 140 s each on one H100.", "r²SCAN relaxations in our DFT code, of a guest on the host's site, 4 runs (120 atoms): 155 to 646 s each on 8 vCPUs (AMD EPYC, Intel Xeon).", "r²SCAN relaxation of an element's crystal in our DFT code, 2 runs (2 to 12 atoms): 8 to 12 s each on 8 vCPUs (AMD EPYC).", "PBEsol relaxation of an element's crystal in our DFT code, 2 runs (2 to 12 atoms): 7 to 8 s each on 8 vCPUs (AMD EPYC).", "RPBE relaxation of an element's crystal in our DFT code, 2 runs (2 to 12 atoms): 7 to 8 s each on 8 vCPUs (AMD EPYC)."]}